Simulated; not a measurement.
{"formula": "Ta7Co6", "space_group": "R-3m", "property": "a calculation that gave no result", "of": {"calculation": "a slab", "settings": {"faces": 3, "most_electrons": 2100, "hybrid_electrons": 1200, "states": true, "thickness": 12, "hybrid": false}, "face": "(0 1 -1 2)", "cut": "1 of 2"}, "method": {"name": "a slab, for the crystal as relaxed in r²SCAN", "program": "dft"}, "notes": ["The remaining notes are on the crystal's structure and ground state.", "r²SCAN puts the magnetic metals Cr, Fe and Co too low in energy beside many of their compounds, so one that has been made can seem unstable, most of all where that element is among its competing phases."], "caution": "The crystal's structure or ground state is in some doubt; see the notes after the results.", "structure": {"cell": {"a": 4.94, "c": 26.118}, "sites": [["Ta", "3a", 0, 0, 0], ["Ta", "6c", 0, 0, 0.1658], ["Ta", "6c", 0, 0, 0.346], ["Ta", "6c", 0, 0, 0.4501], ["Co", "18h", 0.1627, 0.8373, 0.7449]], "relaxed_in": "r²SCAN", "starting_structure": "a calculated one from the Materials Project"}, "ground_state": {"method": "r²SCAN", "program": "dft", "energy_above_hull_meV_per_atom": 51, "magnetic_order": "ferrimagnetic", "kind_of_order_is_decided_in_this_method": false}, "notes_on_the_results": {"notes": ["The slab of (0 1 -1 2) gave no values. A run needed more time or memory than it was given.", "The remaining notes are on the crystal's structure and ground state.", "The magnetic order is undecided, since the lowest states are too close to rank with confidence. DFT often gives a metal weak moments that the real one lacks, so this one's may not be real.", "In its magnetic order, a distortion strains the crystal by up to 0.6%, which is averaged out in the structure that is given."]}, "run_times": {"this_calculation": ["The learned potential PET-OMat, first guess at the structure, which DFT may not use (13 atoms): 10 s on 4 vCPUs (AMD EPYC).", "The learned potential PET-OMat, screening and relaxations of candidate slabs, 3 runs (at most 96 atoms): from 88 s (1 face) to 4.0 min (13 faces) on 16 vCPUs (AMD EPYC), summing to 7.6 min.", "r²SCAN relaxation in a fixed cell, with its SCF unconverged, 7 runs (spin-polarised, cell with vacuum): from 15 min (39 atoms, 32 k-points) to 7.7 h (78 atoms, 16 k-points) on 16 vCPUs (AMD EPYC), summing to 21 h.", "r²SCAN relaxation in a fixed cell (26 atoms, 64 k-points, spin-polarised, cell with vacuum, 5 steps): 52 min on 32 vCPUs (AMD EPYC).", "r²SCAN single point, 2 runs (spin-polarised): 1.9 min (13 atoms, 968 k-points) and 2.7 min (26 atoms, 121 k-points, cell with vacuum) on 16 vCPUs (AMD EPYC).", "r²SCAN relaxation in a fixed cell, unfinished, 2 runs (39 atoms, 32 k-points, spin-polarised, cell with vacuum): 5.0 h each on 32 vCPUs (AMD EPYC).", "r²SCAN relaxation in a fixed cell, out of memory, 2 runs (78 atoms, 16 k-points, spin-polarised, cell with vacuum): 3 to 5 s each on 32 vCPUs (AMD EPYC).", "Together these used 692 vCPU-hours."]}}